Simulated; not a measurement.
{"formula": "CeHf3O8", "space_group": "P1", "property": "point defect", "of": {"defect": "Al on Hf's site", "site": ["Hf", "1a", 0.4815, 0.5132, 0.9538]}, "method": {"name": "HSE06 supercell at one k-point, with the atoms held where r²SCAN left them after a search in PBEsol, and corrected for its size", "program": "VASP 6.6.1, with our DFT code for the band gap and the permittivities, and pydefect 0.10.1 for the correction", "known_error": "Only two deep acceptors' levels were checked, which were 0.06 and 0.13 eV deeper than measured."}, "notes": ["This Al has no valence electron left to give once the defect's charge is −1, so at +3 the further holes are on the host's atoms, some of which may have formed a new bond. Only the nearest neighbours are listed, so longer bonds may be left out.", "The remaining notes are on the crystal's structure and ground state.", "The gap in r²SCAN is typically 20 to 30% too narrow, by our tests.", "With spin–orbit coupling a gap in r²SCAN is usually too narrow, so it needn't be nearer the real one than the gap without."], "caution": "Some of these results are doubtful; see the notes after them.", "structure": {"cell": {"a": 5.154, "b": 5.175, "c": 5.311, "alpha": 91.42, "beta": 90.39, "gamma": 91.58}, "sites": [["Ce", "1a", 0, 0, 0], ["Hf", "1a", 0.0246, 0.5139, 0.4563], ["Hf", "1a", 0.4815, 0.5132, 0.9538], ["Hf", "1a", 0.4838, 0.0194, 0.513], ["O", "1a", 0.2192, 0.2694, 0.705], ["O", "1a", 0.244, 0.7559, 0.74], ["O", "1a", 0.2951, 0.7592, 0.2535], ["O", "1a", 0.2996, 0.2706, 0.2233], ["O", "1a", 0.6626, 0.1782, 0.8456], ["O", "1a", 0.7218, 0.6904, 0.6495], ["O", "1a", 0.8116, 0.6293, 0.1434], ["O", "1a", 0.8166, 0.1615, 0.365]], "relaxed_in": "r²SCAN", "starting_structure": "an ordered model of a disordered alloy, made by putting other elements into a structure from the Materials Project or the Crystallography Open Database and relaxing it with the learned potential PET-OMat"}, "values": {"host_band_gap_eV": 3.66, "stable_charges": [3, -1], "transition_levels": [{"charges": "+3/-1", "above_valence_band_eV": 1.13, "below_conduction_band_eV": 2.53}]}, "ground_state": {"method": "r²SCAN", "program": "our DFT code", "energy_above_hull_meV_per_atom": 56, "magnetic_order": "none"}, "notes_on_the_results": {"notes": ["Charges from +3 to −1 were calculated, in a supercell of 96 atoms whose images lie 10.6 Å apart. There, at one mean-value k-point, away from Γ, VASP relaxed 16 defect structures with PBEsol, and then, with r²SCAN, the best at each charge that the defect held. A relaxation stops, often at its first step in the second functional, once it is predicted to gain under 4 meV more in the first or 8 meV in the second, and that gain is counted. One that runs out of steps may have up to 50 meV left. The size correction (after Kumagai and Oba) uses a static permittivity of 25 to 32 by axis. Of three sites it is on the one that is lowest at a charge of −1, by 0.07 and 0.26 eV in PBEsol. Its other charges were started only there, and on another site its levels may differ.", "VASP then ran HSE06 on six of the defect's structures and on the perfect cell, with the atoms held. Those are the states that were stable in r²SCAN or might become so, and the hybrid hasn't tested any other charge. The valence-band top is the perfect cell's highest level, moved by r²SCAN's step from its k-point to the true top, and the gap of 3.7 eV is HSE06's by our DFT code. These values leave out spin–orbit coupling, which narrows the ground state's gap by 0.12 eV.", "As the Fermi level rises through the gap, the defect's charge goes from +3 to −1. (+3/−1) lies 1.13 eV above the valence-band top and 2.53 eV below the conduction-band bottom. It takes more than one electron at once (negative U), and there the charge +2 lies 0.34 eV higher, +1 lies 0.14 eV higher and 0 lies 0.25 eV higher.", "Counting from the valence-band top, the study from r²SCAN's energies, in the same gap, has (+3/−1) at 1.01 eV.", "At a charge of −1, it has 5 O at 1.85 to 2.27 Å, where Hf had 7 O at 2.04 to 2.25 Å, and lies 0.3 Å off the site. At a charge of +3, it has 6 O at 1.83 to 2.02 Å, where Hf had 7 O at 2.04 to 2.25 Å, and lies 0.4 Å off the site, and 2 O atoms have moved 1.2 to 1.4 Å off their sites.", "At a charge of +3, HSE06 leaves a force of 0.8 eV/Å, net of any in the perfect cell, on an atom, so that state might gain up to some tenths of an eV by relaxing.", "Much of the conduction-band bottom lies on Ce, whose 4f levels r²SCAN misplaces, so the defect's levels are less sure than usual.", "HSE06 often makes so wide a gap too narrow, by a few tenths of an eV or, in the widest, by over 2 eV, so levels may lie further from one edge or both than is given, and one just inside the true gap may be missed."]}, "run_times": {"this_property": ["Our DFT code, r²SCAN single point (12 atoms, 72 k-points): 21 s on 4 vCPUs (AMD EPYC).", "Our DFT code, HSE06 single point with band energies (12 atoms, 72 k-points, bands at 3 k-points): 1.7 min on 16 vCPUs (AMD EPYC).", "Our DFT code, r²SCAN single point with band energies (12 atoms, 128 k-points, bands at 4 k-points): 43 s on 4 vCPUs (AMD EPYC).", "Our DFT code, r²SCAN DFPT Γ-point phonons, permittivity and Born charges with their ground state (12 atoms, 108 k-points, 144-point k-mesh for the field's response in a reduced basis): 17 min on 16 vCPUs (AMD EPYC).", "pydefect, finite-size charge corrections, 32 runs: 2 to 3 s each on 4 vCPUs, summing to 77 s.", "Its runs, timed or not, include those on the perfect crystal, and the semilocal search for the defect's structures."]}}